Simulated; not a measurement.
{"formula": "FeTa2O6", "space_group": "P2", "property": "magnetic ground state among collinear orders", "method": {"name": "r²SCAN+U (U = 2.5 eV on Fe)", "program": "dft", "known_error": "On oxides and halides with a U in our tests, it told rightly whether a magnet has a net moment or is an antiferromagnet in 158 of 184, missed measured ordered moments by 0.3 μB on average, and gave an order to 10 of 11 that really have none. Its competing phases and elements may have used any of our builds. Put on one zero, their energies agreed within 0.13 meV per atom in nine of ten, but about one magnetic run in fifty ended in another state."}, "notes": ["The moments are spins alone, and a site's is that within a sphere whose radius is about 0.4 of its atom's shortest bond.", "A label such as Fe1 counts that element's sites, in the structure's order.", "The values with spin–orbit coupling rest on a further run, with no atom moved and the spins started along c. All the others leave it out.", "In our tests on oxides, the gap in r²SCAN with a U missed measured ones by 0.5 eV on average, and was about as often too wide as too narrow."], "caution": "Some of these results are doubtful; see the notes after them.", "structure": {"cell": {"a": 4.765, "b": 9.257, "c": 14.265, "beta": 90}, "sites": [["Fe", "1a", 0, 0, 0], ["Fe", "1d", 0.5, 0.164, 0.5], ["Fe", "2e", 0.0075, 0.6639, 0.3313], ["Fe", "2e", 0.4911, 0.166, 0.8362], ["Ta", "1a", 0, 0.3146, 0], ["Ta", "1a", 0, 0.6692, 0], ["Ta", "1d", 0.5, 0.4971, 0.5], ["Ta", "1d", 0.5, 0.8327, 0.5], ["Ta", "2e", 0.0045, 0.333, 0.666], ["Ta", "2e", 0.0025, 0.9948, 0.6667], ["Ta", "2e", 0.4929, 0.4944, 0.1689], ["Ta", "2e", 0.494, 0.8428, 0.8347], ["O", "2e", 0.1896, 0.1639, 0.3951], ["O", "2e", 0.1893, 0.1643, 0.7296], ["O", "2e", 0.1973, 0.5039, 0.0658], ["O", "2e", 0.2023, 0.1811, 0.069], ["O", "2e", 0.2057, 0.4841, 0.7354], ["O", "2e", 0.2074, 0.8112, 0.069], ["O", "2e", 0.2052, 0.8422, 0.7345], ["O", "2e", 0.2086, 0.8459, 0.4019], ["O", "2e", 0.2075, 0.4824, 0.4024], ["O", "2e", 0.2874, 0.9836, 0.2331], ["O", "2e", 0.2911, 0.3461, 0.2345], ["O", "2e", 0.2939, 0.3439, 0.5687], ["O", "2e", 0.2931, 0.9842, 0.5688], ["O", "2e", 0.2937, 0.3533, 0.9041], ["O", "2e", 0.2958, 0.6642, 0.8977], ["O", "2e", 0.3029, 0.9813, 0.9035], ["O", "2e", 0.3095, 0.6642, 0.5624], ["O", "2e", 0.3247, 0.6621, 0.2312]], "relaxed_in": "r²SCAN+U (U = 2.5 eV on Fe)", "starting_structure": "a calculated one from the Materials Project"}, "values": {"magnetic_order": "ferrimagnetic", "kind_of_order_is_decided_in_this_method": false, "net_moment_μB_per_formula_unit": 0.0, "site_moments_μB": {"Fe1": 3.41, "Fe2": 3.49, "Fe3": [3.48, -3.48], "Fe4": -3.41}, "with_spin_orbit": {"sizes_of_spin_moments_μB": {"Fe": 3.45}}, "without_it_on_the_same_k_points": {"sizes_of_spin_moments_μB": {"Fe": 3.45}}, "list_of_orders": [{"order": "the ground state's order (spins opposed in all of the Fe1–Fe4 pairs at 3.65 Å, none of the Fe3–Fe3 pairs at 4.76 Å, all of the Fe2–Fe4 pairs at 4.80 Å and all of the Fe3–Fe3 pairs at 4.81 Å)", "energy_meV_per_magnetic_atom": -4.5}, {"order": "spins opposed in all of the Fe1–Fe4 pairs at 3.65 Å, none of the Fe3–Fe3 pairs at 4.76 Å, all of the Fe2–Fe4 pairs at 4.80 Å, none of the Fe3–Fe3 pairs at 4.81 Å and none of the Fe3–Fe4 pairs at 5.71 Å", "energy_meV_per_magnetic_atom": -4.2}, {"order": "spins opposed in all of the Fe1–Fe4 pairs at 3.65 Å, none of the Fe3–Fe3 pairs at 4.76 Å, all of the Fe2–Fe4 pairs at 4.80 Å, none of the Fe3–Fe3 pairs at 4.81 Å and all of the Fe3–Fe4 pairs at 5.71 Å", "energy_meV_per_magnetic_atom": -4.2}, {"order": "parallel spins", "energy_meV_per_magnetic_atom": 0}]}, "ground_state": {"method": "r²SCAN+U", "program": "dft", "energy_above_hull_meV_per_atom": 7}, "notes_on_the_results": {"notes": ["By their coarse meshes of k-points, the list's energies can be several meV off.", "The crystal lies 7 meV per atom above another structure of this formula, a measured one (COD 9012189) in space group P4_2/mnm.", "The magnetic order is undecided, since the lowest states are too close to rank with confidence. One of them has a net moment of 1.3 μB per formula unit, and the values are for another. Spins are opposed in all of the Fe1–Fe4 pairs at 3.65 Å and in all at 3.70 Å.", "This is the lowest state found from 44 collinear starts. The list's distances and energies, per Fe, are from rougher runs with fewer k-points, on the structure relaxed from parallel spins. With the full k-points, and relaxed only where that promised a gain, this state lies 4.5 meV per Fe below parallel spins. Relaxing this order promised next to no gain, so its structure is the one to which the parallel start relaxed. The list leaves out further states, from −3.8 up.", "The electrons with a U may settle in several states, and this is the lowest that a search found in this cell."]}}